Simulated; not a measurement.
{"formula": "Hg2MoO3(SeO3)", "space_group": "Pbcm", "property": "electric field gradients and quadrupole couplings", "method": {"name": "r²SCAN", "program": "dft", "known_error": "These runs use's own PAW data, which differ from the ground state's."}, "notes": ["The gradients are for atoms at rest. Vzz is the tensor's principal value of largest size. A coupling is the size of eQVzz/h, for the isotope's tabulated quadrupole moment Q (Stone, IAEA, INDC(NDS)-0833, 2021). A site's number counts its element's sites in the structure's order.", "Spin–orbit coupling is left out, which can move the gradients at and beside Hg. In our tests it moved some heavy elements' by next to nothing, and Bi's in Bi₂Se₃ by over half.", "The remaining notes are on the crystal's structure and ground state.", "The gap in r²SCAN is typically 20 to 30% too narrow, by our tests."], "caution": "Some of these results are doubtful; see the notes after them.", "values": {"sites": {"Hg1": {"Vzz_1e21_V_per_m2": -46.2, "asymmetry": 0.14, "Vzz_axis": "towards a neighbouring O", "isotope": "201Hg", "quadrupole_coupling_size_MHz": 433, "highest_NQR_line_MHz": 217}, "Hg2": {"Vzz_1e21_V_per_m2": -28.6, "asymmetry": 0.18, "Vzz_axis": "along a", "isotope": "201Hg", "quadrupole_coupling_size_MHz": 268, "highest_NQR_line_MHz": 135}, "Mo": {"Vzz_1e21_V_per_m2": 4.39, "asymmetry": 0.27, "isotope": "95Mo", "quadrupole_coupling_size_MHz": 2.33, "highest_NQR_line_MHz": 0.69}, "Se": {"Vzz_1e21_V_per_m2": -35.2, "asymmetry": 0.06}, "O1": {"Vzz_1e21_V_per_m2": 13.1, "asymmetry": 0.89, "isotope": "17O", "quadrupole_coupling_size_MHz": 8.09, "highest_NQR_line_MHz": 2.18}, "O2": {"Vzz_1e21_V_per_m2": 5.04, "asymmetry": 0.97, "isotope": "17O", "quadrupole_coupling_size_MHz": 3.12, "highest_NQR_line_MHz": 0.829}, "O3": {"Vzz_1e21_V_per_m2": 4.03, "asymmetry": 0.25, "isotope": "17O", "quadrupole_coupling_size_MHz": 2.5, "highest_NQR_line_MHz": 0.74}, "O4": {"Vzz_1e21_V_per_m2": 13.6, "asymmetry": 0.37, "isotope": "17O", "quadrupole_coupling_size_MHz": 8.39, "highest_NQR_line_MHz": 2.45}}}, "structure": {"cell": {"a": 6.549, "b": 13.422, "c": 7.183}, "sites": [["Hg", "4d", 0.0434, 0.0193, 0.25], ["Hg", "4d", 0.4197, 0.0699, 0.25], ["Mo", "4c", 0.769, 0.25, 0], ["Se", "4d", 0.3464, 0.3495, 0.25], ["O", "4d", 0.2786, 0.4743, 0.25], ["O", "4d", 0.2999, 0.7039, 0.25], ["O", "8e", 0.0658, 0.6545, 0.5524], ["O", "8e", 0.4912, 0.6474, 0.5649]], "relaxed_in": "r²SCAN", "starting_structure": "a calculated one from the Materials Cloud three-dimensional crystals database, as copied in the data set Massive Atomic Diversity"}, "ground_state": {"method": "r²SCAN", "program": "dft", "energy_above_hull_meV_per_atom": 0, "magnetic_order": "none"}, "notes_on_the_results": {"notes": ["We haven't compared a gradient at Hg1 and Hg2 with measurement, so the known error doesn't cover it.", "Where the asymmetry is near 1, Vzz's sign and axis say little."]}, "run_times": {"this_property": ["r²SCAN single point with electric field gradients (40 atoms, 64 k-points): 1.9 min on 4 vCPUs (Intel Xeon)."]}}